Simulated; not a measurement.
{"formula": "Nb2PdS6", "space_group": "C2/m", "property": "Seebeck coefficient against doping and temperature", "of": {"carriers": "holes"}, "method": {"name": "Boltzmann equation at a constant relaxation time, on HSE06's bands with spin–orbit coupling, as our own script fitted them to its levels and r²SCAN's", "program": "The DFT code and BoltzTraP2 26.3.1", "known_error": "In our tests on five undoped semimetals at 300 K, it had the wrong sign in two, and missed the measured coefficients by 8 to 79 μV/K, while it gave another, Fe₂VAl, a false gap of about 1 eV. In later tests with the DFT code on ScAs and WSi₂, whose bands overlap by over 1 eV, it had the right signs, and missed their small coefficients by up to 7 μV/K. Our only test on a doped crystal whose bands overlap by over 0.1 eV in r²SCAN was Cu₃SbSe₄, which is really a semiconductor, and there it missed measured coefficients by up to 370 μV/K. Our checks add no k-points between the lines that a note describes, so a value can occasionally be off by several times what they show, above all where many bands cross near an edge, as in a supercell."}, "notes": ["Each mass is that of one parabolic band with as many holes and the same conductivity or Seebeck coefficient. Those are of the holes alone, and count the undoped crystal's own among them.", "While one sign of carrier conducts, the coefficient depends on how the relaxation time changes with energy, and not on its length. The second set of values has scattering in proportion to the density of states, which in doped crystals missed measurements by more, nearly always falling short, and sometimes had the wrong sign.", "Doping only moves the Fermi level in the static crystal's bands, which is crude at 10²¹ per cm³. Phonon drag and polarons are left out, and whether the crystal can be so doped or so heated isn't calculated."], "caution": "Some of these results are doubtful; see the notes after them.", "values": {"net_doping_per_cm3": [1e+18, 1e+19, 1e+20, 1e+21], "seebeck_coefficient_microvolt_per_K": {"300 K": [-20, 7, 90, 13], "600 K": [-3, 5, 70, 25], "900 K": [1, 6, 43, 36]}, "seebeck_coefficient_with_scattering_by_density_of_states_microvolt_per_K": {"300 K": [79, 81, 54, 14], "600 K": [63, 66, 78, 24], "900 K": [59, 60, 73, 28]}, "seebeck_coefficient_by_axis_microvolt_per_K": {"best conducting": {"300 K": [-26, 1, 90, 15], "600 K": [-9, -1, 67, 28], "900 K": [-2, 2, 41, 38]}, "second": {"300 K": [13, 36, 93, -8], "600 K": [39, 46, 90, -4], "900 K": [35, 38, 65, null]}, "third": {"300 K": [null, null, null, null], "600 K": [null, null, null, null], "900 K": [null, null, null, null]}}, "conductivity_over_relaxation_time_1e18_per_ohm_m_s": {"300 K": [4.2, 4.2, 9.0, 61], "600 K": [11, 11, 13, 59], "900 K": [18, 18, 19, 57]}, "conductivity_over_relaxation_time_by_axis_1e18_per_ohm_m_s": {"best conducting": {"300 K": [11, 11, 23, 160], "600 K": [28, 28, 33, 160], "900 K": [46, 46, 49, 150]}, "second": {"300 K": [1.5, 1.6, 3.7, 19], "600 K": [3.9, 3.9, 5.0, 18], "900 K": [6.2, 6.2, 6.9, 17]}, "third": {"300 K": [null, null, null, null], "600 K": [null, null, null, null], "900 K": [null, null, null, null]}}, "undoped_seebeck_coefficient_microvolt_per_K": {"300 K": -23, "600 K": -4, "900 K": 1}, "undoped_seebeck_coefficient_with_scattering_by_density_of_states_microvolt_per_K": {"300 K": 79, "600 K": 63, "900 K": 58}, "undoped_seebeck_coefficient_by_axis_microvolt_per_K": {"best conducting": {"300 K": -29, "600 K": -10, "900 K": -3}, "second": {"300 K": 10, "600 K": 39, "900 K": 34}, "third": {"300 K": null, "600 K": null, "900 K": null}}, "undoped_conductivity_over_relaxation_time_1e18_per_ohm_m_s": {"300 K": 4.2, "600 K": 11, "900 K": 18}, "undoped_conductivity_over_relaxation_time_by_axis_1e18_per_ohm_m_s": {"best conducting": {"300 K": 11, "600 K": 28, "900 K": 46}, "second": {"300 K": 1.5, "600 K": 3.9, "900 K": 6.2}, "third": {"300 K": null, "600 K": null, "900 K": null}}, "undoped_carriers_of_each_sign_per_cm3": {"300 K": 2.7e+19, "600 K": 7.6e+19, "900 K": 1.3e+20}, "fermi_level_below_the_valence_band_top_eV": {"300 K": [0.03, 0.04, 0.1, 0.45], "600 K": [0.06, 0.06, 0.1, 0.45], "900 K": [0.07, 0.07, 0.11, 0.45]}, "conductivity_mass_in_electron_masses": {"300 K": [0.3, 0.3, 0.32, 0.46], "600 K": [0.34, 0.34, 0.34, 0.48], "900 K": [0.37, 0.37, 0.37, 0.5]}, "seebeck_mass_in_electron_masses": {"300 K": [0.71, 0.72, 0.77, 0.43], "600 K": [0.75, 0.75, 0.75, 0.41], "900 K": [0.71, 0.71, 0.7, 0.41]}, "highest_power_factor_over_relaxation_time_1e10_W_per_m_K2_s": {"300 K": 7.8, "600 K": 16, "900 K": 19}, "doping_at_that_power_factor_per_cm3": {"300 K": 1e+20, "600 K": 3e+20, "900 K": 4e+20}, "seebeck_coefficient_at_that_power_factor_microvolt_per_K": {"300 K": 79, "600 K": 82, "900 K": 75}, "gap_of_these_bands_eV": 0.01}, "structure": {"cell": {"a": 11.886, "b": 3.28, "c": 9.978, "beta": 115.8}, "sites": [["Pd", "2a", 0, 0, 0], ["Nb", "4i", 0.3157, 0, 0.7076], ["S", "4i", 0.0114, 0, 0.2402], ["S", "4i", 0.2174, 0, 0.1263], ["S", "4i", 0.34, 0, 0.4596]], "relaxed_in": "r²SCAN+rVV10", "starting_structure": "a calculated one from the Materials Project"}, "ground_state": {"method": "r²SCAN+rVV10", "program": "dft", "energy_above_hull_meV_per_atom": 0, "magnetic_order": "none"}, "notes_on_the_results": {"notes": ["The bands are r²SCAN's, corrected by a fit to HSE06's own levels at 45 k-points. Near the edges the fit misses a point that is left out of it by about 4 meV, on average.", "The bands have next to no gap or overlap, against an overlap of 0.30 eV in r²SCAN with spin–orbit coupling. A narrow gap or an overlap can change much with the method, and these results with it.", "Within 0.3 eV of their top, the valence bands have maxima at the zone-boundary point k = (0, 0, 0.5) (one valley). Here k is in the reciprocal axes of the conventional cell. Valleys with a barrier of under 15 meV between them count as one. Where two bands cross, the interpolation can make the crossing look like a valley.", "The sums count the calculated bands' states within 1.2 eV of the band edges, with BoltzTraP2's limit on the Fermi function's argument (fd._FD_XMAX) set to 60. For the second set, our script finds the mean squared velocity at each energy in bins of 0.005 meV, on up to eight randomly shifted k-meshes.", "BoltzTraP2 interpolated the bands from 1,716 k-points that symmetry leaves distinct, and misses further points near the edges by about 1 meV. The crystal's lattice planes lie up to 9.0 Å apart, so each k-point near a band edge was put on a line of 12 across the zone, at right angles to those planes. As a check, the sums were repeated with lines of half as many, and with a Fourier series that is smoother from one line to the next, and on a coarser mesh of the interpolated bands, each time with other random shifts. That changes the given tables of Seebeck coefficients and conductivities by 3% or less, with a coefficient's size taken as at least 86 μV/K and at most 500. Any that it changes by over 5%, or doesn't give, is null, as is an axis's coefficient wherever its conductivity is. So is any mass or power factor that rests on one, or itself changes by over 10%, or whose best doping isn't settled. The values along an axis are null wherever it conducts under 2% as well as the best, since the fit's errors of a few meV can exceed the bands' own dispersion along it.", "If the real crystal has a gap, even HSE06 may leave it too narrow or closed, since the structure was relaxed without one, which can move the bonds that set it.", "The undoped crystal's own electrons and holes change the coefficient by 10 μV/K or more up to 10¹⁹ per cm³ at 300 K, up to 10²⁰ at 600 K and up to 10²⁰ at 900 K, and the second set's often at heavier doping and lower temperature too. Those values, of which some even have their sign reversed, hang on the gap, and on giving electrons and holes the same relaxation time.", "The undoped values hang on the gap, and the coefficient above all on the assumption that electrons and holes have the same relaxation time. At 300 and 600 K the two sets disagree even in its sign, so the bands alone don't settle it.", "The values without an axis are for grains of all orientations side by side. In so low a symmetry the axes are the conductivity's principal ones, which are found anew at each doping and temperature. It can conduct under 5% as well along the third as it does at best, so the coefficient there is of little use, and a few carriers of the other sign can set it.", "The highest power factor is sought among the dopings of 10¹⁷ to 10²¹ per cm³ that give the coefficient the carriers' own sign, and leave the Fermi level within 0.5 eV of the gap. At 300, 600 and 900 K its coefficient is under 100 μV/K in size, so the carriers' own conduction of heat would leave a poor thermoelectric."]}, "run_times": {"this_property": ["r²SCAN single point (9 atoms, 54 k-points): 8 s on 4 vCPUs (AMD EPYC).", "r²SCAN single point (9 atoms, 525 k-points): 8 s on 16 vCPUs (AMD EPYC).", "r²SCAN single point with band energies, 3 runs (9 atoms, 288 k-points): from 7 s (bands at 68 k-points) to 22 s (bands at 1,215 k-points) on 16 vCPUs (AMD EPYC), summing to 41 s.", "r²SCAN single point with band energies (9 atoms, 288 k-points, bands at 30 k-points): 17 s on 4 vCPUs (AMD EPYC).", "r²SCAN+SOC single point with band energies, 10 runs (9 atoms, 400 k-points): from 19 s (bands at 13 k-points) to 43 s (bands at 122 k-points) on 16 vCPUs (AMD EPYC), summing to 5.2 min.", "Gaussian-process model of a hybrid's correction to the bands, 3 runs: 1 s each on 4 vCPUs (Intel Xeon), summing to 3 s.", "HSE06+SOC single point with band energies, 2 runs (9 atoms, 36 k-points, light settings): 74 s (bands at 14 k-points) and 1.8 min (bands at 18 k-points) on 16 vCPUs (AMD EPYC).", "r²SCAN+SOC single point with band energies, 7 runs (9 atoms, 400 k-points): from 28 s (bands at 163 k-points) to 66 s (bands at 162 k-points) on 16 vCPUs (Intel Xeon), summing to 5.1 min.", "BoltzTraP2, band interpolation and Boltzmann transport, 3 runs (9 atoms, 5 bands): from 80 s (1,380 irreducible k-points) to 2.1 min (1,716 irreducible k-points) on 16 vCPUs (AMD EPYC), summing to 5.5 min.", "BoltzTraP2, band interpolation and Boltzmann transport (9 atoms, 5 bands, 1,716 irreducible k-points): 46 s on 4 vCPUs (AMD EPYC).", "BoltzTraP2, band interpolation and search for valleys (9 atoms, 5 bands, 583 irreducible k-points): 34 s on 4 vCPUs (Intel Xeon).", "Together these used 5.4 vCPU-hours."]}}